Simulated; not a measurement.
{"formula": "Y2PdZn3Ga4", "space_group": "P-4m2", "property": "orbital make-up of the electronic states", "method": {"name": "r²SCAN, with Löwdin's projections of the states", "program": "our DFT code", "known_error": "In our tests on 61 crystals, our DFT code and VASP agreed within 0.05 eV on a centre and 1 point on a share nine times in ten, but another choice of orbitals often changes a share by 10 to 60% of itself, and typically moves a centre by 0.1 eV, or by 0.3 for an early metal's d and 0.7 for a metal's p."}, "notes": ["Our DFT code projects the states on free atoms' orbitals, made orthogonal by Löwdin's method, and our own script averages over energy, so counts and shares are approximate.", "A shell's centre is the mean energy of the middle 80% of its filled states, over all its element's atoms, and its marks are the means around their 10% and 90% points. Its count includes its share of the bonds, so a formally empty shell has one too.", "In our tests against measurement (in arXiv:1505.05245 and arXiv:2007.11150), r²SCAN put the d states of Zn and Cd 1.6 to 3.2 eV too high.", "Energies are from the Fermi level, and states are counted down to −12 eV, or −17 for Y 4d, Zn 3d, Ga 4s and Ga 4p. A shell may have gaps between its marks, so its centre is a mean and needn't be a level. Weight in a distant band can pull a mark far out, and the centre too.", "Densities of states are of both spins, and are converged to about 5%, except beside narrow peaks and in dips. Those at the Fermi level are averaged over about 0.1 eV, so beside a steep edge they take in its tail.", "The rest of the states lies in shells that aren't named, such as most elements' outer s, or in no orbital, as between the atoms. Most metals' empty p shells aren't projected on, so their neighbours' counts and shares take in part of that weight.", "The d shell of Y is wide enough to take in part of the neighbours' states, so its weight in the filled states and at the Fermi level can be too high."], "structure": {"cell": {"a": 4.127, "c": 10.569}, "sites": [["Y", "2g", 0, 0.5, 0.2489], ["Pd", "1a", 0, 0, 0], ["Zn", "1b", 0.5, 0.5, 0], ["Zn", "2g", 0, 0.5, 0.6384], ["Ga", "1c", 0.5, 0.5, 0.5], ["Ga", "1d", 0, 0, 0.5], ["Ga", "2g", 0, 0.5, 0.8651]], "relaxed_in": "r²SCAN", "starting_structure": "a calculated one from the Alexandria database"}, "values": {"filled_shells": {"Y 4d": {"electrons_per_atom": 2.2, "centre_eV": -2.28, "lower_mark_eV": -7.0, "upper_mark_eV": -0.3}, "Pd 4d": {"electrons_per_atom": 9.3, "centre_eV": -3.36, "lower_mark_eV": -4.7, "upper_mark_eV": -1.8}, "Zn 3d": {"electrons_per_atom": 9.9, "centre_eV": -7.75, "lower_mark_eV": -8.2, "upper_mark_eV": -7.2}, "Ga 4s": {"electrons_per_atom": 1.3, "centre_eV": -6.8, "lower_mark_eV": -9.6, "upper_mark_eV": -2.3}, "Ga 4p": {"electrons_per_atom": 2.7, "centre_eV": -3.08, "lower_mark_eV": -7.5, "upper_mark_eV": -0.6}}, "states_at_the_fermi_level_per_eV_per_atom": 0.36, "mean_states_per_eV_per_atom_in_ranges_from_the_fermi_level": {"−1.5 to 0 eV": 0.43, "−0.3 to 0 eV": 0.39, "0 to 0.3 eV": 0.34, "0 to 1.5 eV": 0.26}, "shares_at_the_fermi_level_percent": {"Y 4d": 40, "Ga 4p": 37, "Pd 4d": 7, "Ga 4s": 5, "Zn 3d": 1, "the rest": 10}, "states_at_the_fermi_level_per_eV_per_atom_of_its_element": {"Y 4d": 0.72, "Pd 4d": 0.26, "Zn 3d": 0.016, "Ga 4s": 0.045, "Ga 4p": 0.33}}, "ground_state": {"method": "r²SCAN", "program": "our DFT code", "energy_above_hull_meV_per_atom": 40, "magnetic_order": "none"}, "notes_on_the_results": {"notes": ["Within 1.5 eV of the Fermi level the density of states, per eV and atom and averaged over about 0.1 eV, is highest (0.48) at −1.00 eV. Within 1.5 eV of the Fermi level it is lowest (0.065) at +1.45 eV."]}, "run_times": {"this_property": ["Our DFT code, r²SCAN single point with density of states (10 atoms, 324 k-points, 1,792-point k-mesh for the density of states): 32 s on 16 vCPUs (AMD EPYC)."]}}